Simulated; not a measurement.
{"step": "Si3H8* + I* → SiH3SiH2SiH2* + HI*", "face": "tetragonal MoSi₂(110)", "about": "Part of a network of reactions for the thermal atomic layer deposition of MoSi2 on itself. The slab was cut from the crystal at rev-vdW-DF2's lattice (a = 3.215, c = 7.867 Å), and is 6.8 Å thick, with its lowest 50% of atoms held and Mo and Si outermost. In rev-vdW-DF2 its surface energy is 8% above that of the lowest face that was tried, (112), at chemical potentials midway between those of the film's equilibria with its two neighbouring solids. In rev-vdW-DF2's tests of this slab with Cl, CO and an adatom, a finer k-mesh than the energies' moved an energy of adsorption by up to 0.005 eV (0.2%), a wider cell (where the site was the same) by 0.007 eV (0.3%), and more held layers by 0.04 eV (2.1%), where the percentages are of those energies' mean size. The film is taken to be this form of the crystal, though it may grow in another, or be amorphous.", "method": "Plane-wave PAW DFT in our DFT code. rev-vdW-DF2 made the structures and vibrations, from starts that learned potentials proposed, and r²SCAN+rVV10, optB88-vdW and RPBE are single points on those structures. optB88-vdW is close kin to rev-vdW-DF2, so their agreement shows little, and RPBE has no dispersion, so it binds large fragments too weakly. A star marks what is adsorbed. Each fragment is alone in its cell on a clean face, where a film that grows is crowded and rough. Energies are electronic, with no zero-point energy unless they say so. The slab is Mo28Si56, with its lowest 42 atoms held, in a cell of 1.25 nm² by 22.5 Å, with a dipole correction. Its k-mesh is 2×2 shifted for structures and 3×3 for energies, which are extrapolated from a Gaussian smearing of 0.2 eV. Each energy had a search for lower electronic states. rev-vdW-DF2's also tested for a magnet, and the other methods have spin only where it found one. Wavenumbers are with the slab held still, so by the reduced mass the stretch of a bond to one of its atoms is too low, by up to about half where that atom is much the lighter. Reactants and products are each at their lowest found, and apart, from runs that aren't among those timed here. For a metal complex that any cycle doses, a whole silane, H2, O2, O3 and N2O, that is only among the forms in which it lands from the gas. Atoms count as bonded within 1.22 times the sum of their covalent radii plus 0.1 Å, and hollows of different stacking aren't told apart.", "search": "The learned potential PET-MAD began 18 scans and 40 guesses with the bonds half made, and refined the lowest, which it also tried at 24 other places. Another learned potential climbed from 32 copies of the lowest tops. DFT tried 2 of the lowest paths, and a lower one may exist. Moves between sites and conformers are taken to be faster than the step. One calculator jumped between all these structures, which is the likely cause of any warning on its trajectory's energy.", "known_errors": ["Against 15 barriers of small molecules on Ru, Rh, Ir and NiAl, derived from measurements (three are those of functionals that match molecular beams, one of them RPBE), the mean absolute error was 0.41 eV (46% of the mean size) in rev-vdW-DF2, 0.50 (55%) in r²SCAN+rVV10, 0.35 (39%) in optB88-vdW and 0.16 (18%) in RPBE. On average rev-vdW-DF2 put the 7 from the gas 0.56 eV (77%) too low, the 5 splittings on the surface 0.29 eV (31%) too low and the 3 recombinations 0.28 eV (22%) too high. In rev-vdW-DF2, 29 differences between them of over 0.2 eV (0.87 on average) were 58% off, and 86% had the right sign. So rev-vdW-DF2 missed our pass mark (0.2 eV and 25%, with differences under 50% off and 85% right in sign). RPBE met it. Trends between faces are barely tested. No measured case had a halogen, a precursor or a large ligand, or was on Mo or a silicide.", "A random 162 steps were searched again on PET-MAD alone, about three times as hard and from another seed. In rev-vdW-DF2 its top was over 0.1 eV lower (about 14% of a typical barrier) in 24, and that much higher in 11. Only 10 of the lower ones were converged saddles that lead to the products, and those were at most 0.5 eV lower.", "As a test of the program alone, VASP made r²SCAN+rVV10 single points on the same structures for 1099 steps of smaller fragments without spin. Its barriers differed from our DFT code's by a mean 0.004 eV (0.6% of their mean size), and by at most 0.03."], "outcome": "The top is a saddle that was converged on DFT's forces, with a negative curvature along its mode. DFT relaxations from its two sides gave the structures before and after it. Those could stop at 0.05 eV/Å, so either may be a shelf and no true minimum.", "top_above_the_reactants_eV": {"rev-vdW-DF2": 1.1, "r²SCAN+rVV10": 1.24, "optB88-vdW": 1.13, "RPBE": 1.2, "range": "0.14 eV, 12% of their mean size (0.14 eV without RPBE)"}, "reaction_energy_eV": {"rev-vdW-DF2": 1.04, "r²SCAN+rVV10": 1.05, "optB88-vdW": 1.14, "RPBE": 1.07, "range": "0.10 eV, 9% of their mean size (0.10 eV without RPBE)", "signs": "agree"}, "rates": {"about": "By transition-state theory, at kT/h over the highest in free energy of the top and the two sides, with no tunnelling, diffusion or count of equivalent paths. Where two fragments meet, a constant is per site, and is to be multiplied by both coverages. The adsorbate's atoms vibrate harmonically on a rigid slab, with imaginary modes and those under 50 cm⁻¹ raised to that, which understates the entropy of what is loosely bound.", "°C": [200, 300, 400], "forward": {"rev-vdW-DF2_zero_point_change_to_the_top_eV": -0.1, "rev-vdW-DF2_prefactor_over_the_top_at_300_°C_per_s": "6.7e+12", "log10_rate_constant_per_s": {"rev-vdW-DF2": [2.1, 4.0, 5.4], "r²SCAN+rVV10": [0.5, 2.7, 4.3], "optB88-vdW": [1.8, 3.7, 5.2], "RPBE": [1.1, 3.2, 4.7], "range": [1.6, 1.3, 1.1], "range_without_RPBE": [1.6, 1.3, 1.1]}}, "backward": {"rev-vdW-DF2_zero_point_change_to_the_top_eV": -0.03, "rev-vdW-DF2_prefactor_over_the_top_at_300_°C_per_s": "2.3e+12", "log10_rate_constant_per_s": {"rev-vdW-DF2": [12.0, 12.1, 12.1], "r²SCAN+rVV10": [10.6, 10.9, 11.1], "optB88-vdW": [12.8, 12.8, 12.7], "RPBE": [11.4, 11.6, 11.7], "range": [2.2, 1.9, 1.6], "range_without_RPBE": [2.2, 1.9, 1.6]}}}, "in_rev-vdW-DF2": {"apart": {"Si3H8*": "Si to 1 Mo and 1 Si (×2); H to 1 Mo (×3); Si to 1 Mo and 2 Si", "I*": "I to 1 Mo", "HI*": "I to 1 Mo", "SiH3SiH2SiH2*": "Si to 1 Mo and 2 Si (×2); H to 1 Mo (×3); Si to 1 Mo and 1 Si"}, "along_the_path": {"before": {"eV_against_the_top_on_the_structures_mesh": -1.04, "parting_Si8–H11_Å": 1.5, "forming_H11–I12_Å": 3.33, "bonded": "Si to 1 Mo and 1 Si (×2); H to 1 Mo (×3); Si to 1 Mo and 2 Si; I to 1 Mo"}, "top": {"eV_against_the_top_on_the_structures_mesh": 0.0, "parting_Si8–H11_Å": 2.44, "forming_H11–I12_Å": 1.68, "bonded": "Si to 1 Mo; H to 1 Mo (×3); Si to 1 Mo and 1 Si; Si to 1 Mo and 2 Si; I to 1 Mo"}, "after": {"eV_against_the_top_on_the_structures_mesh": -0.04, "parting_Si8–H11_Å": 2.78, "forming_H11–I12_Å": 1.67, "bonded": "Si to 1 Mo; H to 1 Mo (×3); Si to 1 Mo and 1 Si; Si to 1 Mo and 2 Si; I to 1 Mo"}}, "at_the_top": {"bonds_to_the_slab_Å": {"Si1–Mo(s)": [2.65], "H3–Mo(s)": [1.79], "Si5–Mo(s)": [2.65], "Si5–Si(s)": [2.7], "H7–Mo(s)": [1.79], "Si8–Si(s)": [2.4, 2.79], "Si8–Mo(s)": [2.55], "H9–Mo(s)": [1.79], "I12–Mo(s)": [2.84]}, "own_bonds_Å": {"Si1–H2": 1.51, "Si1–H3": 1.79, "Si1–H4": 1.51, "Si1–Si5": 2.4, "Si5–H6": 1.52, "Si5–H7": 1.78, "Si5–Si8": 2.39, "Si8–H9": 1.84, "Si8–H10": 1.52, "H11–I12": 1.68}, "bader_charge_e": -0.68, "bader_charges_e": {"Si1": 1.49, "Si5": 0.9, "Si8": 0.7, "I12": 0.07}, "work_function_eV": {"clean": 4.45, "with_it": 4.56}, "d_band_centre_of_the_bonded_atoms_when_clean_eV": -0.11, "largest_move_of_a_slab_atom_Å": 0.2, "wavenumbers_cm-1": "101i 32 94 95 122 145 162 183 201 224 276 324 330 335 342 360 384 412 489 519 596 616 667 699 783 830 881 890 1626 1637 1644 1748 1994 2009 2037 2041", "structure_Å": "Si1 0.00 0.00 2.38; H2 -1.31 0.45 2.98; H3 0.35 1.58 1.62; H4 1.05 0.35 3.41; Si5 0.24 -2.38 2.26; H6 -0.03 -3.01 3.61; H7 -0.81 -3.70 1.68; Si8 2.60 -2.72 2.04; H9 4.18 -1.83 1.70; H10 3.30 -3.05 3.35; H11 2.47 -4.98 2.97; I12 2.82 -6.61 2.77; Mo(s) 0.37 0.96 -0.06; Si(s) 1.27 -1.44 -0.05; Mo(s) -0.49 -3.43 -0.06; Si(s) 2.10 -4.09 0.15; Mo(s) 3.83 -1.94 -0.05; Mo(s) 2.97 -6.49 -0.07"}}, "run_times": ["a search for a fragment's poses with the learned potential PET-MAD (95 atoms): 1,350 s on 16 vCPUs (AMD EPYC).", "a search for a step's saddles with the learned potential PET-MAD (96 atoms): 2,265 s on 16 vCPUs (Intel Xeon).", "rev-vdW-DF2 search for a saddle and its ends in our DFT code, with the learned potential PET-MAD choosing the steps, 2 runs (96 atoms): 124 to 674 s each on 16 vCPUs (AMD EPYC).", "rev-vdW-DF2 relaxation of a slab in our DFT code (84 atoms): 23 s on 16 vCPUs (AMD EPYC).", "rev-vdW-DF2 single point on a slab in our DFT code, with a search for lower electronic states, 3 runs (84 to 96 atoms): 35 to 324 s each on 16 vCPUs (AMD EPYC, Intel Xeon).", "r²SCAN+rVV10 single point on a slab in our DFT code, with a search for lower electronic states, 2 runs (84 to 96 atoms): 251 to 392 s each on 16 vCPUs (Intel Xeon).", "optB88-vdW single point on a slab in our DFT code, with a search for lower electronic states, 2 runs (84 to 96 atoms): 63 to 69 s each on 16 vCPUs (Intel Xeon).", "RPBE single point on a slab in our DFT code, with a search for lower electronic states, 2 runs (84 to 96 atoms): 101 to 115 s each on 16 vCPUs (Intel Xeon).", "searches for saddles and their ends with a learned potential, and not DFT (96 atoms): 16 s on one shared H100.", "rev-vdW-DF2 force constants of an adsorbate by finite differences in our DFT code, 2 runs (96 atoms): 359 to 414 s each on 16 vCPUs (AMD EPYC)."]}